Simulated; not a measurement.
{"material": "amorphous Ti₀.₈Sr₀.₂O₁.₈ on 4H-SiC", "family": "amorphous insulators on GaN and silicon carbide", "design": {"channel": "4H-SiC", "host": "Ti", "guest": "Sr", "share": 0.2, "nitrogen": 0}, "what": "one periodic stack of amorphous Ti₀.₈Sr₀.₂O₁.₈ and 4H-SiC(0001), with two interfaces", "formula": "Sr7Ti28C120H24O75Si120", "method": "Quenched from the melt with the learned potential PET-MAD, and partly relaxed in r²SCAN with the channel's inner planes held. The barriers use this stack's line-up, HSE06 edges for the channel, and dielectric-dependent PBE0 edges for the vibrating glass. The channel is two mirrored halves, whose backs are capped with hydrogen and face each other across a gap.", "check_against_measurements": {"summary": "Barriers for holes were compared with 18 photoemission values from three groups, mostly of simple oxides on GaN. A change of insulator within one group's values was 0.63 eV off, against 1.03 eV for predicting no change, but among the metal oxides alone it was hardly better than predicting no change. Barriers for electrons failed the same check (1.6 eV off, no better than no change), and oxynitrides, the interface's own dipole and the other properties are unchecked.", "properties": {"barrier for holes": {"bar": "missed, with an error in a change of 0.63 eV, where 0.5 was allowed and predicting no change gives 1.03", "least_change_taken_as_resolved": "0.65 eV"}}, "failed": {"barrier for electrons": "an error in a change of 1.63 eV, against a bar of 0.50 and 1.60 for predicting no change"}}, "known_limit": "Against 12 measured cases on GaN and SiC, ten of this method's conduction edges were within about 0.8 eV, as often high as low. MgO's was about 3 eV too low, and that of an oxide of Al and Ti 1.5 eV too high. So a change in the barrier for electrons between insulators was no better than predicting none.", "caveats": ["By our own rule, a cell is partly crystallised if its cations' strongest Bragg peak is over half a perfect crystal's. Glassy ones have 0.15 to 0.4 of it, and some lie between.", "The hybrid's gaps of these glasses can miss those of real films by about 2 eV either way. Silica's is 9.9 eV against a measured 8.9 (Afanas'ev and Stesmans, 2000), and MgO's barriers on GaN are 2.3 eV for holes and 0.1 for electrons, against a measured 1.2 and 2.8 (Supardan and colleagues, 2019)."], "quench_ps": 13.8, "partly_crystallised": false, "strongest_bragg_peak_of_the_cations": 0.305, "barriers_ev": {"electrons": -0.256, "holes": 2.103}, "r2scan_gap_at_one_k_point_ev": 1.757, "largest_force_left_ev_angstrom": 0.119, "structure_from_learned_potential": {"lattice_angstrom": [[9.228, 5.328, 0.0], [-9.228, 5.328, 0.0], [0.0, 0.0, 44.849]], "sites_fractional": [["Si", 0.0028, 0.5014, 0.612], ["Si", 0.1694, 0.8351, 0.6101], ["Si", 0.0034, 0.0011, 0.6095], ["Si", 0.1718, 0.3405, 0.6119], ["Si", 0.3348, 0.6676, 0.6079], ["Si", 0.3387, 0.1692, 0.6119], ["Si", 0.51, 0.5048, 0.6119], ["Si", 0.6674, 0.8349, 0.6095], ["Si", 0.4988, 0.9946, 0.6129], ["Si", 0.6675, 0.3374, 0.6129], ["Si", 0.8411, 0.672, 0.6093], ["Si", 0.8347, 0.1643, 0.6131], ["C", 0.1666, 0.6664, 0.5961], ["C", 0.3374, 0.0019, 0.5975], ["C", 0.1709, 0.1705, 0.5982], ["C", 0.3404, 0.5022, 0.5968], ["C", 0.5023, 0.8347, 0.5958], ["C", 0.5028, 0.3358, 0.5971], ["C", 0.6721, 0.6707, 0.5968], ["C", 0.835, 0.001, 0.5968], ["C", 0.6672, 0.1665, 0.5998], ["C", 0.836, 0.5008, 0.5975], ["C", 0.005, 0.8371, 0.5955], ["C", 0.9999, 0.3327, 0.5981], ["Si", 0.1659, 0.6662, 0.5545], ["Si", 0.3345, 0.0006, 0.5553], ["Si", 0.1678, 0.1677, 0.5554], ["Si", 0.3347, 0.4998, 0.5549], ["Si", 0.5004, 0.834, 0.5543], ["Si", 0.5004, 0.3337, 0.5552], ["Si", 0.6671, 0.667, 0.5547], ["Si", 0.8335, 0.0005, 0.5548], ["Si", 0.6666, 0.1667, 0.5562], ["Si", 0.8336, 0.4995, 0.5552], ["Si", 0.0008, 0.834, 0.5542], ["Si", 0.9994, 0.3329, 0.5556], ["C", 0.1667, 0.5, 0.541], ["C", 0.3333, 0.8333, 0.541], ["C", 0.1667, 1.0, 0.541], ["C", 0.3333, 0.3333, 0.541], ["C", 0.5, 0.6667, 0.541], ["C", 0.5, 0.1667, 0.541], ["C", 0.6667, 0.5, 0.541], ["C", 0.8333, 0.8333, 0.541], ["C", 0.6667, 1.0, 0.541], ["C", 0.8333, 0.3333, 0.541], ["C", 0.0, 0.6667, 0.541], ["C", 0.0, 0.1667, 0.541], ["Si", 0.1667, 0.5, 0.4987], ["Si", 0.3333, 0.8333, 0.4987], ["Si", 0.1667, 1.0, 0.4987], ["Si", 0.3333, 0.3333, 0.4987], ["Si", 0.5, 0.6667, 0.4987], ["Si", 0.5, 0.1667, 0.4987], ["Si", 0.6667, 0.5, 0.4987], ["Si", 0.8333, 0.8333, 0.4987], ["Si", 0.6667, 1.0, 0.4987], ["Si", 0.8333, 0.3333, 0.4987], ["Si", 0.0, 0.6667, 0.4987], ["Si", 0.0, 0.1667, 0.4987], ["C", 0.1667, 0.6667, 0.4847], ["C", 0.3333, 0.0, 0.4847], ["C", 0.1667, 0.1667, 0.4847], ["C", 0.3333, 0.5, 0.4847], ["C", 0.5, 0.8333, 0.4847], ["C", 0.5, 0.3333, 0.4847], ["C", 0.6667, 0.6667, 0.4847], ["C", 0.8333, 0.0, 0.4847], ["C", 0.6667, 0.1667, 0.4847], ["C", 0.8333, 0.5, 0.4847], ["C", 0.0, 0.8333, 0.4847], ["C", 0.0, 0.3333, 0.4847], ["Si", 0.1667, 0.6667, 0.4426], ["Si", 0.3333, 0.0, 0.4426], ["Si", 0.1667, 0.1667, 0.4426], ["Si", 0.3333, 0.5, 0.4426], ["Si", 0.5, 0.8333, 0.4426], ["Si", 0.5, 0.3333, 0.4426], ["Si", 0.6667, 0.6667, 0.4426], ["Si", 0.8333, 0.0, 0.4426], ["Si", 0.6667, 0.1667, 0.4426], ["Si", 0.8333, 0.5, 0.4426], ["Si", 0.0, 0.8333, 0.4426], ["Si", 0.0, 0.3333, 0.4426], ["C", 1.0, 0.5, 0.4287], ["C", 0.1667, 0.8333, 0.4287], ["C", 0.0, 0.0, 0.4287], ["C", 0.1667, 0.3333, 0.4287], ["C", 0.3333, 0.6667, 0.4287], ["C", 0.3333, 0.1667, 0.4287], ["C", 0.5, 0.5, 0.4287], ["C", 0.6667, 0.8333, 0.4287], ["C", 0.5, 1.0, 0.4287], ["C", 0.6667, 0.3333, 0.4287], ["C", 0.8333, 0.6667, 0.4287], ["C", 0.8333, 0.1667, 0.4287], ["Si", 1.0, 0.5, 0.3865], ["Si", 0.1667, 0.8333, 0.3865], ["Si", 0.0, 0.0, 0.3865], ["Si", 0.1667, 0.3333, 0.3865], ["Si", 0.3333, 0.6667, 0.3865], ["Si", 0.3333, 0.1667, 0.3865], ["Si", 0.5, 0.5, 0.3865], ["Si", 0.6667, 0.8333, 0.3865], ["Si", 0.5, 1.0, 0.3865], ["Si", 0.6667, 0.3333, 0.3865], ["Si", 0.8333, 0.6667, 0.3865], ["Si", 0.8333, 0.1667, 0.3865], ["C", 0.1667, 0.6667, 0.3724], ["C", 0.3333, 0.0, 0.3724], ["C", 0.1667, 0.1667, 0.3724], ["C", 0.3333, 0.5, 0.3724], ["C", 0.5, 0.8333, 0.3724], ["C", 0.5, 0.3333, 0.3724], ["C", 0.6667, 0.6667, 0.3724], ["C", 0.8333, 0.0, 0.3724], ["C", 0.6667, 0.1667, 0.3724], ["C", 0.8333, 0.5, 0.3724], ["C", 0.0, 0.8333, 0.3724], ["C", 0.0, 0.3333, 0.3724], ["H", 0.1667, 0.6667, 0.3485], ["H", 0.3333, 0.0, 0.3485], ["H", 0.1667, 0.1667, 0.3485], ["H", 0.3333, 0.5, 0.3485], ["H", 0.5, 0.8333, 0.3485], ["H", 0.5, 0.3333, 0.3485], ["H", 0.6667, 0.6667, 0.3485], ["H", 0.8333, 0.0, 0.3485], ["H", 0.6667, 0.1667, 0.3485], ["H", 0.8333, 0.5, 0.3485], ["H", 0.0, 0.8333, 0.3485], ["H", 0.0, 0.3333, 0.3485], ["Si", 0.9987, 0.4969, 0.9999], ["Si", 0.1675, 0.8342, 0.9992], ["Si", 0.9966, 0.998, 0.9995], ["Si", 0.1635, 0.3329, 0.0017], ["Si", 0.3364, 0.6714, 0.9994], ["Si", 0.3327, 0.1701, 0.0009], ["Si", 0.4959, 0.5036, 0.9987], ["Si", 0.6653, 0.8369, 0.0034], ["Si", 0.4983, 0.0007, 0.001], ["Si", 0.6596, 0.3298, 0.9983], ["Si", 0.8295, 0.6655, 0.998], ["Si", 0.8332, 0.1663, 0.0013], ["C", 0.1663, 0.6666, 0.0131], ["C", 0.3316, 0.0017, 0.0143], ["C", 0.1631, 0.1649, 0.0139], ["C", 0.331, 0.5019, 0.0139], ["C", 0.4982, 0.835, 0.0155], ["C", 0.4989, 0.338, 0.0137], ["C", 0.6636, 0.6668, 0.0137], ["C", 0.8342, 0.0012, 0.0152], ["C", 0.6661, 0.1674, 0.0137], ["C", 0.8301, 0.4974, 0.0125], ["C", 0.9993, 0.8329, 0.0129], ["C", 0.9979, 0.3325, 0.0151], ["Si", 0.1666, 0.6667, 0.0557], ["Si", 0.3328, 0.0001, 0.0562], ["Si", 0.1658, 0.1658, 0.0562], ["Si", 0.3333, 0.5007, 0.056], ["Si", 0.4992, 0.8334, 0.0568], ["Si", 0.5004, 0.3348, 0.0558], ["Si", 0.666, 0.6659, 0.0559], ["Si", 0.834, 0.0004, 0.0568], ["Si", 0.6667, 0.1672, 0.056], ["Si", 0.8325, 0.4994, 0.0552], ["Si", 0.0, 0.8332, 0.0555], ["Si", 0.9995, 0.3334, 0.0567], ["C", 0.1667, 0.5, 0.0701], ["C", 0.3333, 0.8333, 0.0701], ["C", 0.1667, 1.0, 0.0701], ["C", 0.3333, 0.3333, 0.0701], ["C", 0.5, 0.6667, 0.0701], ["C", 0.5, 0.1667, 0.0701], ["C", 0.6667, 0.5, 0.0701], ["C", 0.8333, 0.8333, 0.0701], ["C", 0.6667, 1.0, 0.0701], ["C", 0.8333, 0.3333, 0.0701], ["C", 0.0, 0.6667, 0.0701], ["C", 0.0, 0.1667, 0.0701], ["Si", 0.1667, 0.5, 0.1123], ["Si", 0.3333, 0.8333, 0.1123], ["Si", 0.1667, 1.0, 0.1123], ["Si", 0.3333, 0.3333, 0.1123], ["Si", 0.5, 0.6667, 0.1123], ["Si", 0.5, 0.1667, 0.1123], ["Si", 0.6667, 0.5, 0.1123], ["Si", 0.8333, 0.8333, 0.1123], ["Si", 0.6667, 1.0, 0.1123], ["Si", 0.8333, 0.3333, 0.1123], ["Si", 0.0, 0.6667, 0.1123], ["Si", 0.0, 0.1667, 0.1123], ["C", 0.1667, 0.6667, 0.1263], ["C", 0.3333, 0.0, 0.1263], ["C", 0.1667, 0.1667, 0.1263], ["C", 0.3333, 0.5, 0.1263], ["C", 0.5, 0.8333, 0.1263], ["C", 0.5, 0.3333, 0.1263], ["C", 0.6667, 0.6667, 0.1263], ["C", 0.8333, 0.0, 0.1263], ["C", 0.6667, 0.1667, 0.1263], ["C", 0.8333, 0.5, 0.1263], ["C", 0.0, 0.8333, 0.1263], ["C", 0.0, 0.3333, 0.1263], ["Si", 0.1667, 0.6667, 0.1684], ["Si", 0.3333, 0.0, 0.1684], ["Si", 0.1667, 0.1667, 0.1684], ["Si", 0.3333, 0.5, 0.1684], ["Si", 0.5, 0.8333, 0.1684], ["Si", 0.5, 0.3333, 0.1684], ["Si", 0.6667, 0.6667, 0.1684], ["Si", 0.8333, 0.0, 0.1684], ["Si", 0.6667, 0.1667, 0.1684], ["Si", 0.8333, 0.5, 0.1684], ["Si", 0.0, 0.8333, 0.1684], ["Si", 0.0, 0.3333, 0.1684], ["C", 1.0, 0.5, 0.1823], ["C", 0.1667, 0.8333, 0.1823], ["C", 0.0, 0.0, 0.1823], ["C", 0.1667, 0.3333, 0.1823], ["C", 0.3333, 0.6667, 0.1823], ["C", 0.3333, 0.1667, 0.1823], ["C", 0.5, 0.5, 0.1823], ["C", 0.6667, 0.8333, 0.1823], ["C", 0.5, 1.0, 0.1823], ["C", 0.6667, 0.3333, 0.1823], ["C", 0.8333, 0.6667, 0.1823], ["C", 0.8333, 0.1667, 0.1823], ["Si", 1.0, 0.5, 0.2246], ["Si", 0.1667, 0.8333, 0.2246], ["Si", 0.0, 0.0, 0.2246], ["Si", 0.1667, 0.3333, 0.2246], ["Si", 0.3333, 0.6667, 0.2246], ["Si", 0.3333, 0.1667, 0.2246], ["Si", 0.5, 0.5, 0.2246], ["Si", 0.6667, 0.8333, 0.2246], ["Si", 0.5, 1.0, 0.2246], ["Si", 0.6667, 0.3333, 0.2246], ["Si", 0.8333, 0.6667, 0.2246], ["Si", 0.8333, 0.1667, 0.2246], ["C", 0.1667, 0.6667, 0.2386], ["C", 0.3333, 0.0, 0.2386], ["C", 0.1667, 0.1667, 0.2386], ["C", 0.3333, 0.5, 0.2386], ["C", 0.5, 0.8333, 0.2386], ["C", 0.5, 0.3333, 0.2386], ["C", 0.6667, 0.6667, 0.2386], ["C", 0.8333, 0.0, 0.2386], ["C", 0.6667, 0.1667, 0.2386], ["C", 0.8333, 0.5, 0.2386], ["C", 0.0, 0.8333, 0.2386], ["C", 0.0, 0.3333, 0.2386], ["H", 0.1667, 0.6667, 0.2625], ["H", 0.3333, 0.0, 0.2625], ["H", 0.1667, 0.1667, 0.2625], ["H", 0.3333, 0.5, 0.2625], ["H", 0.5, 0.8333, 0.2625], ["H", 0.5, 0.3333, 0.2625], ["H", 0.6667, 0.6667, 0.2625], ["H", 0.8333, 0.0, 0.2625], ["H", 0.6667, 0.1667, 0.2625], ["H", 0.8333, 0.5, 0.2625], ["H", 0.0, 0.8333, 0.2625], ["H", 0.0, 0.3333, 0.2625], ["O", 0.2552, 0.4209, 0.7421], ["Ti", 0.6555, 0.4746, 0.7762], ["Ti", 0.3436, 0.8716, 0.9373], ["Ti", 0.5366, 0.7235, 0.9359], ["Ti", 0.8597, 0.994, 0.6701], ["Sr", 0.4873, 0.434, 0.8663], ["O", 0.9759, 0.9931, 0.9622], ["Sr", 0.7956, 0.1925, 0.7879], ["O", 0.1803, 0.831, 0.9625], ["O", 0.2556, 0.866, 0.8039], ["O", 0.3068, 0.3001, 0.6964], ["Ti", 0.4907, 0.7996, 0.6703], ["Ti", 0.8165, 0.6192, 0.839], ["O", 0.1997, 0.5642, 0.8599], ["O", 0.6044, 0.3552, 0.9053], ["O", 0.8315, 0.1408, 0.6501], ["O", 0.5786, 0.5, 0.7026], ["O", 0.7505, 0.7699, 0.8233], ["O", 0.0715, 0.38, 0.6994], ["O", 0.1554, 0.3302, 0.9652], ["Ti", 0.4456, 0.8139, 0.7493], ["O", 0.4772, 0.5151, 0.9618], ["O", 0.2232, 0.7243, 0.9096], ["O", 0.9592, 0.0933, 0.702], ["O", 0.0876, 0.8651, 0.7007], ["O", 0.3346, 0.6733, 0.6443], ["O", 0.4866, 0.9593, 0.6493], ["O", 0.4254, 0.1389, 0.8579], ["O", 0.3605, 0.8433, 0.857], ["O", 0.3543, 0.1744, 0.6483], ["Sr", 0.8093, 0.3324, 0.691], ["O", 0.3301, 0.1633, 0.7922], ["O", 0.0244, 0.7282, 0.8407], ["Sr", 0.1894, 0.078, 0.8761], ["O", 0.8239, 0.6657, 0.9628], ["O", 0.0126, 0.509, 0.6488], ["Sr", 0.3442, 0.9881, 0.6931], ["O", 0.8146, 0.4543, 0.8539], ["O", 0.8911, 0.1353, 0.9123], ["O", 0.3638, 0.6957, 0.963], ["O", 0.228, 0.3114, 0.8546], ["O", 0.7212, 0.8264, 0.9153], ["O", 0.5218, 0.8244, 0.7866], ["Ti", 0.4837, 0.3225, 0.6747], ["O", 0.4099, 0.5702, 0.9108], ["Ti", 0.446, 0.5296, 0.7234], ["Ti", 0.705, 0.804, 0.8608], ["O", 0.9934, 0.9957, 0.6463], ["O", 0.5558, 0.0876, 0.8129], ["Ti", 0.141, 0.3906, 0.8367], ["O", 0.7165, 0.3581, 0.768], ["O", 0.6822, 0.9667, 0.8513], ["O", 0.6671, 0.8561, 0.9668], ["O", 0.8539, 0.5884, 0.6959], ["O", 0.7544, 0.6545, 0.8731], ["O", 0.9151, 0.9825, 0.8687], ["Ti", 0.6812, 0.7915, 0.7835], ["O", 0.1745, 0.674, 0.6909], ["O", 0.5422, 0.5151, 0.6481], ["Ti", 0.4703, 0.2199, 0.9346], ["O", 0.3756, 0.0386, 0.917], ["O", 0.6481, 0.4895, 0.8175], ["Ti", 0.5147, 0.0426, 0.853], ["O", 0.5463, 0.6977, 0.7436], ["Ti", 0.7484, 0.3457, 0.8865], ["Ti", 0.1406, 0.259, 0.7133], ["Ti", 0.3478, 0.696, 0.884], ["Sr", 0.9444, 0.8904, 0.7374], ["Ti", 0.1544, 0.4917, 0.769], ["O", 0.4864, 0.9947, 0.965], ["O", 0.511, 0.6895, 0.8627], ["Ti", 0.7287, 0.6337, 0.678], ["O", 0.0025, 0.4791, 0.9635], ["O", 0.386, 0.6036, 0.692], ["Ti", 0.0406, 0.7187, 0.6771], ["O", 0.6616, 0.3472, 0.6491], ["O", 0.1436, 0.1499, 0.7476], ["O", 0.7774, 0.8107, 0.6926], ["O", 0.1418, 0.383, 0.9138], ["O", 0.4702, 0.4129, 0.7595], ["O", 0.489, 0.8411, 0.915], ["O", 0.9003, 0.4011, 0.9114], ["Ti", 0.8278, 0.9858, 0.9405], ["O", 0.7618, 0.6747, 0.768], ["O", 0.2014, 0.3674, 0.7973], ["Ti", 0.3013, 0.3996, 0.9339], ["Ti", 0.1841, 0.5202, 0.6732], ["O", 0.1651, 0.8374, 0.6459], ["Ti", 0.3965, 0.0345, 0.7888], ["Ti", 0.986, 0.3282, 0.9367], ["O", 0.5366, 0.2327, 0.6987], ["Ti", 0.8493, 0.1075, 0.8691], ["O", 0.6826, 0.1573, 0.8782], ["O", 0.8591, 0.6869, 0.6455], ["O", 0.627, 0.3025, 0.9624], ["O", 0.8084, 0.9628, 0.7725], ["O", 0.9471, 0.2527, 0.8407], ["O", 0.4321, 0.9892, 0.7523], ["Sr", 0.972, 0.6522, 0.9277], ["O", 0.9851, 0.3749, 0.7574], ["O", 0.1802, 0.3717, 0.6472], ["O", 0.5102, 0.8818, 0.7057], ["O", 0.2631, 0.6767, 0.7515], ["Ti", 0.1825, 0.7177, 0.8307], ["O", 0.1256, 0.5557, 0.8074], ["O", 0.6606, 0.8402, 0.6471], ["Ti", 0.2814, 0.2816, 0.7723], ["O", 0.3364, 0.1855, 0.9648], ["O", 0.3379, 0.2777, 0.9132], ["O", 0.846, 0.1613, 0.9645]]}, "structure_after_r2scan": {"lattice_angstrom": [[9.228, 5.328, 0.0], [-9.228, 5.328, 0.0], [0.0, 0.0, 44.849]], "sites_fractional": [["Si", 0.0019, 0.499, 0.6118], ["Si", 0.1684, 0.833, 0.6102], ["Si", 0.0024, 0.999, 0.6096], ["Si", 0.1708, 0.3381, 0.6115], ["Si", 0.3338, 0.6653, 0.6079], ["Si", 0.3372, 0.1663, 0.6116], ["Si", 0.5085, 0.5019, 0.6116], ["Si", 0.6666, 0.8325, 0.6092], ["Si", 0.498, 0.9924, 0.6127], ["Si", 0.6667, 0.3351, 0.6125], ["Si", 0.8399, 0.6697, 0.6091], ["Si", 0.8342, 0.1621, 0.6129], ["C", 0.1663, 0.6648, 0.5962], ["C", 0.3364, 0.9995, 0.5975], ["C", 0.1698, 0.1683, 0.5982], ["C", 0.3394, 0.5003, 0.5967], ["C", 0.5013, 0.8325, 0.5959], ["C", 0.5017, 0.3332, 0.597], ["C", 0.671, 0.6684, 0.5967], ["C", 0.8344, 0.9991, 0.5967], ["C", 0.6667, 0.1646, 0.5998], ["C", 0.8352, 0.499, 0.5975], ["C", 0.0041, 0.8352, 0.5956], ["C", 0.9992, 0.3307, 0.598], ["Si", 0.1659, 0.666, 0.5546], ["Si", 0.3344, 0.0001, 0.5553], ["Si", 0.1675, 0.1673, 0.5554], ["Si", 0.3347, 0.4995, 0.5548], ["Si", 0.5002, 0.8336, 0.5543], ["Si", 0.5001, 0.3333, 0.5552], ["Si", 0.667, 0.6667, 0.5547], ["Si", 0.8334, 0.0, 0.5547], ["Si", 0.6664, 0.1662, 0.5561], ["Si", 0.8335, 0.4992, 0.5552], ["Si", 0.0008, 0.8337, 0.5543], ["Si", 0.9992, 0.3326, 0.5555], ["C", 0.1667, 0.5, 0.541], ["C", 0.3333, 0.8333, 0.541], ["C", 0.1667, 1.0, 0.541], ["C", 0.3333, 0.3333, 0.541], ["C", 0.5, 0.6667, 0.541], ["C", 0.5, 0.1667, 0.541], ["C", 0.6667, 0.5, 0.541], ["C", 0.8333, 0.8333, 0.541], ["C", 0.6667, 1.0, 0.541], ["C", 0.8333, 0.3333, 0.541], ["C", 0.0, 0.6667, 0.541], ["C", 0.0, 0.1667, 0.541], ["Si", 0.1667, 0.5, 0.4987], ["Si", 0.3333, 0.8333, 0.4987], ["Si", 0.1667, 1.0, 0.4987], ["Si", 0.3333, 0.3333, 0.4987], ["Si", 0.5, 0.6667, 0.4987], ["Si", 0.5, 0.1667, 0.4987], ["Si", 0.6667, 0.5, 0.4987], ["Si", 0.8333, 0.8333, 0.4987], ["Si", 0.6667, 1.0, 0.4987], ["Si", 0.8333, 0.3333, 0.4987], ["Si", 0.0, 0.6667, 0.4987], ["Si", 0.0, 0.1667, 0.4987], ["C", 0.1667, 0.6667, 0.4847], ["C", 0.3333, 0.0, 0.4847], ["C", 0.1667, 0.1667, 0.4847], ["C", 0.3333, 0.5, 0.4847], ["C", 0.5, 0.8333, 0.4847], ["C", 0.5, 0.3333, 0.4847], ["C", 0.6667, 0.6667, 0.4847], ["C", 0.8333, 0.0, 0.4847], ["C", 0.6667, 0.1667, 0.4847], ["C", 0.8333, 0.5, 0.4847], ["C", 0.0, 0.8333, 0.4847], ["C", 0.0, 0.3333, 0.4847], ["Si", 0.1667, 0.6667, 0.4426], ["Si", 0.3333, 0.0, 0.4426], ["Si", 0.1667, 0.1667, 0.4426], ["Si", 0.3333, 0.5, 0.4426], ["Si", 0.5, 0.8333, 0.4426], ["Si", 0.5, 0.3333, 0.4426], ["Si", 0.6667, 0.6667, 0.4426], ["Si", 0.8333, 0.0, 0.4426], ["Si", 0.6667, 0.1667, 0.4426], ["Si", 0.8333, 0.5, 0.4426], ["Si", 0.0, 0.8333, 0.4426], ["Si", 0.0, 0.3333, 0.4426], ["C", 1.0, 0.5, 0.4287], ["C", 0.1667, 0.8333, 0.4287], ["C", 0.0, 0.0, 0.4287], ["C", 0.1667, 0.3333, 0.4287], ["C", 0.3333, 0.6667, 0.4287], ["C", 0.3333, 0.1667, 0.4287], ["C", 0.5, 0.5, 0.4287], ["C", 0.6667, 0.8333, 0.4287], ["C", 0.5, 1.0, 0.4287], ["C", 0.6667, 0.3333, 0.4287], ["C", 0.8333, 0.6667, 0.4287], ["C", 0.8333, 0.1667, 0.4287], ["Si", 1.0, 0.5, 0.3865], ["Si", 0.1667, 0.8333, 0.3865], ["Si", 0.0, 0.0, 0.3865], ["Si", 0.1667, 0.3333, 0.3865], ["Si", 0.3333, 0.6667, 0.3865], ["Si", 0.3333, 0.1667, 0.3865], ["Si", 0.5, 0.5, 0.3865], ["Si", 0.6667, 0.8333, 0.3865], ["Si", 0.5, 1.0, 0.3865], ["Si", 0.6667, 0.3333, 0.3865], ["Si", 0.8333, 0.6667, 0.3865], ["Si", 0.8333, 0.1667, 0.3865], ["C", 0.1667, 0.6667, 0.3724], ["C", 0.3333, 0.0, 0.3724], ["C", 0.1667, 0.1667, 0.3724], ["C", 0.3333, 0.5, 0.3724], ["C", 0.5, 0.8333, 0.3724], ["C", 0.5, 0.3333, 0.3724], ["C", 0.6667, 0.6667, 0.3724], ["C", 0.8333, 0.0, 0.3724], ["C", 0.6667, 0.1667, 0.3724], ["C", 0.8333, 0.5, 0.3724], ["C", 0.0, 0.8333, 0.3724], ["C", 0.0, 0.3333, 0.3724], ["H", 0.1667, 0.6667, 0.3485], ["H", 0.3333, 0.0, 0.3485], ["H", 0.1667, 0.1667, 0.3485], ["H", 0.3333, 0.5, 0.3485], ["H", 0.5, 0.8333, 0.3485], ["H", 0.5, 0.3333, 0.3485], ["H", 0.6667, 0.6667, 0.3485], ["H", 0.8333, 0.0, 0.3485], ["H", 0.6667, 0.1667, 0.3485], ["H", 0.8333, 0.5, 0.3485], ["H", 0.0, 0.8333, 0.3485], ["H", 0.0, 0.3333, 0.3485], ["Si", 0.9979, 0.4954, 0.9997], ["Si", 0.1651, 0.8318, 0.9994], ["Si", 0.9961, 0.9968, 0.9998], ["Si", 0.1627, 0.3318, 0.0019], ["Si", 0.3354, 0.6711, 0.9995], ["Si", 0.3312, 0.1689, 0.0013], ["Si", 0.4956, 0.5029, 0.9991], ["Si", 0.6644, 0.8364, 0.0033], ["Si", 0.497, 0.0022, 0.0], ["Si", 0.6597, 0.3297, 0.9989], ["Si", 0.8288, 0.6649, 0.998], ["Si", 0.8323, 0.1653, 0.0012], ["C", 0.1652, 0.6652, 0.0131], ["C", 0.3301, 0.0004, 0.014], ["C", 0.1624, 0.1643, 0.0141], ["C", 0.3302, 0.5013, 0.0138], ["C", 0.4976, 0.8363, 0.015], ["C", 0.4982, 0.337, 0.0139], ["C", 0.6633, 0.6668, 0.0137], ["C", 0.8333, 0.0003, 0.0151], ["C", 0.6654, 0.1664, 0.0136], ["C", 0.8302, 0.4974, 0.0124], ["C", 0.9983, 0.8318, 0.013], ["C", 0.9972, 0.3314, 0.015], ["Si", 0.1664, 0.6662, 0.0557], ["Si", 0.3325, 0.9998, 0.0561], ["Si", 0.1656, 0.1655, 0.0563], ["Si", 0.333, 0.5006, 0.056], ["Si", 0.4991, 0.8339, 0.0566], ["Si", 0.5002, 0.3347, 0.0559], ["Si", 0.6659, 0.6659, 0.0559], ["Si", 0.8338, 0.0002, 0.0568], ["Si", 0.6665, 0.1666, 0.0559], ["Si", 0.8325, 0.4992, 0.0552], ["Si", 0.9999, 0.833, 0.0555], ["Si", 0.9992, 0.3331, 0.0566], ["C", 0.1667, 0.5, 0.0701], ["C", 0.3333, 0.8333, 0.0701], ["C", 0.1667, 1.0, 0.0701], ["C", 0.3333, 0.3333, 0.0701], ["C", 0.5, 0.6667, 0.0701], ["C", 0.5, 0.1667, 0.0701], ["C", 0.6667, 0.5, 0.0701], ["C", 0.8333, 0.8333, 0.0701], ["C", 0.6667, 1.0, 0.0701], ["C", 0.8333, 0.3333, 0.0701], ["C", 0.0, 0.6667, 0.0701], ["C", 0.0, 0.1667, 0.0701], ["Si", 0.1667, 0.5, 0.1123], ["Si", 0.3333, 0.8333, 0.1123], ["Si", 0.1667, 1.0, 0.1123], ["Si", 0.3333, 0.3333, 0.1123], ["Si", 0.5, 0.6667, 0.1123], ["Si", 0.5, 0.1667, 0.1123], ["Si", 0.6667, 0.5, 0.1123], ["Si", 0.8333, 0.8333, 0.1123], ["Si", 0.6667, 1.0, 0.1123], ["Si", 0.8333, 0.3333, 0.1123], ["Si", 0.0, 0.6667, 0.1123], ["Si", 0.0, 0.1667, 0.1123], ["C", 0.1667, 0.6667, 0.1263], ["C", 0.3333, 0.0, 0.1263], ["C", 0.1667, 0.1667, 0.1263], ["C", 0.3333, 0.5, 0.1263], ["C", 0.5, 0.8333, 0.1263], ["C", 0.5, 0.3333, 0.1263], ["C", 0.6667, 0.6667, 0.1263], ["C", 0.8333, 0.0, 0.1263], ["C", 0.6667, 0.1667, 0.1263], ["C", 0.8333, 0.5, 0.1263], ["C", 0.0, 0.8333, 0.1263], ["C", 0.0, 0.3333, 0.1263], ["Si", 0.1667, 0.6667, 0.1684], ["Si", 0.3333, 0.0, 0.1684], ["Si", 0.1667, 0.1667, 0.1684], ["Si", 0.3333, 0.5, 0.1684], ["Si", 0.5, 0.8333, 0.1684], ["Si", 0.5, 0.3333, 0.1684], ["Si", 0.6667, 0.6667, 0.1684], ["Si", 0.8333, 0.0, 0.1684], ["Si", 0.6667, 0.1667, 0.1684], ["Si", 0.8333, 0.5, 0.1684], ["Si", 0.0, 0.8333, 0.1684], ["Si", 0.0, 0.3333, 0.1684], ["C", 1.0, 0.5, 0.1823], ["C", 0.1667, 0.8333, 0.1823], ["C", 0.0, 0.0, 0.1823], ["C", 0.1667, 0.3333, 0.1823], ["C", 0.3333, 0.6667, 0.1823], ["C", 0.3333, 0.1667, 0.1823], ["C", 0.5, 0.5, 0.1823], ["C", 0.6667, 0.8333, 0.1823], ["C", 0.5, 1.0, 0.1823], ["C", 0.6667, 0.3333, 0.1823], ["C", 0.8333, 0.6667, 0.1823], ["C", 0.8333, 0.1667, 0.1823], ["Si", 1.0, 0.5, 0.2246], ["Si", 0.1667, 0.8333, 0.2246], ["Si", 0.0, 0.0, 0.2246], ["Si", 0.1667, 0.3333, 0.2246], ["Si", 0.3333, 0.6667, 0.2246], ["Si", 0.3333, 0.1667, 0.2246], ["Si", 0.5, 0.5, 0.2246], ["Si", 0.6667, 0.8333, 0.2246], ["Si", 0.5, 1.0, 0.2246], ["Si", 0.6667, 0.3333, 0.2246], ["Si", 0.8333, 0.6667, 0.2246], ["Si", 0.8333, 0.1667, 0.2246], ["C", 0.1667, 0.6667, 0.2386], ["C", 0.3333, 0.0, 0.2386], ["C", 0.1667, 0.1667, 0.2386], ["C", 0.3333, 0.5, 0.2386], ["C", 0.5, 0.8333, 0.2386], ["C", 0.5, 0.3333, 0.2386], ["C", 0.6667, 0.6667, 0.2386], ["C", 0.8333, 0.0, 0.2386], ["C", 0.6667, 0.1667, 0.2386], ["C", 0.8333, 0.5, 0.2386], ["C", 0.0, 0.8333, 0.2386], ["C", 0.0, 0.3333, 0.2386], ["H", 0.1667, 0.6667, 0.2625], ["H", 0.3333, 0.0, 0.2625], ["H", 0.1667, 0.1667, 0.2625], ["H", 0.3333, 0.5, 0.2625], ["H", 0.5, 0.8333, 0.2625], ["H", 0.5, 0.3333, 0.2625], ["H", 0.6667, 0.6667, 0.2625], ["H", 0.8333, 0.0, 0.2625], ["H", 0.6667, 0.1667, 0.2625], ["H", 0.8333, 0.5, 0.2625], ["H", 0.0, 0.8333, 0.2625], ["H", 0.0, 0.3333, 0.2625], ["O", 0.2497, 0.4036, 0.7423], ["Ti", 0.6462, 0.4553, 0.7767], ["Ti", 0.3331, 0.8566, 0.9374], ["Ti", 0.5363, 0.7189, 0.9361], ["Ti", 0.8563, 0.9881, 0.6699], ["Sr", 0.4863, 0.4213, 0.868], ["O", 0.9772, 0.9912, 0.9625], ["Sr", 0.7901, 0.1725, 0.7896], ["O", 0.1745, 0.8236, 0.9626], ["O", 0.2461, 0.8418, 0.8039], ["O", 0.3037, 0.2919, 0.6965], ["Ti", 0.4887, 0.7948, 0.6698], ["Ti", 0.8073, 0.5991, 0.8391], ["O", 0.201, 0.5491, 0.8594], ["O", 0.5949, 0.3272, 0.9065], ["O", 0.831, 0.1373, 0.6499], ["O", 0.5764, 0.4897, 0.7023], ["O", 0.7479, 0.7548, 0.8232], ["O", 0.07, 0.3718, 0.6994], ["O", 0.154, 0.326, 0.9652], ["Ti", 0.4368, 0.7918, 0.7494], ["O", 0.4771, 0.5146, 0.9621], ["O", 0.2153, 0.7107, 0.9096], ["O", 0.9507, 0.0838, 0.7027], ["O", 0.0843, 0.8572, 0.7007], ["O", 0.334, 0.6678, 0.6445], ["O", 0.4867, 0.9556, 0.6493], ["O", 0.4242, 0.1225, 0.8581], ["O", 0.3561, 0.8255, 0.857], ["O", 0.3522, 0.1694, 0.648], ["Sr", 0.8083, 0.3233, 0.6896], ["O", 0.3224, 0.1409, 0.792], ["O", 0.0146, 0.6983, 0.8408], ["Sr", 0.19, 0.0659, 0.8782], ["O", 0.8229, 0.665, 0.9628], ["O", 0.011, 0.5041, 0.6487], ["Sr", 0.3406, 0.9792, 0.6926], ["O", 0.79, 0.4269, 0.8537], ["O", 0.8992, 0.1308, 0.9125], ["O", 0.3625, 0.6972, 0.963], ["O", 0.2287, 0.2961, 0.8546], ["O", 0.719, 0.8235, 0.9154], ["O", 0.5109, 0.799, 0.7869], ["Ti", 0.4841, 0.315, 0.6739], ["O", 0.4115, 0.5631, 0.9113], ["Ti", 0.4381, 0.5124, 0.7223], ["Ti", 0.7044, 0.7917, 0.8606], ["O", 0.9916, 0.9922, 0.6464], ["O", 0.5484, 0.0649, 0.8133], ["Ti", 0.141, 0.3743, 0.8367], ["O", 0.7156, 0.3437, 0.7704], ["O", 0.6864, 0.9556, 0.8502], ["O", 0.6655, 0.8554, 0.9666], ["O", 0.8517, 0.5793, 0.6953], ["O", 0.7541, 0.642, 0.8735], ["O", 0.9169, 0.9689, 0.8692], ["Ti", 0.672, 0.7702, 0.7836], ["O", 0.1735, 0.6682, 0.6907], ["O", 0.5395, 0.5099, 0.6479], ["Ti", 0.4683, 0.1967, 0.9373], ["O", 0.3552, 0.0178, 0.9168], ["O", 0.6345, 0.4758, 0.8175], ["Ti", 0.5107, 0.0239, 0.8536], ["O", 0.5395, 0.6802, 0.7431], ["Ti", 0.7393, 0.3229, 0.8872], ["Ti", 0.1357, 0.2474, 0.7131], ["Ti", 0.3445, 0.6819, 0.8847], ["Sr", 0.9361, 0.8739, 0.7372], ["Ti", 0.1464, 0.469, 0.7691], ["O", 0.4827, 0.0057, 0.9635], ["O", 0.5108, 0.6793, 0.8632], ["Ti", 0.7262, 0.6257, 0.6775], ["O", 0.0014, 0.4756, 0.9632], ["O", 0.3802, 0.5912, 0.6922], ["Ti", 0.0389, 0.7115, 0.6767], ["O", 0.6603, 0.3446, 0.6489], ["O", 0.1398, 0.1324, 0.7468], ["O", 0.7743, 0.8026, 0.6922], ["O", 0.1474, 0.3817, 0.9138], ["O", 0.463, 0.3899, 0.7586], ["O", 0.4831, 0.832, 0.9147], ["O", 0.8968, 0.3897, 0.911], ["Ti", 0.8295, 0.9837, 0.941], ["O", 0.7528, 0.6544, 0.7679], ["O", 0.196, 0.347, 0.7972], ["Ti", 0.3035, 0.3903, 0.9348], ["Ti", 0.1814, 0.5119, 0.6729], ["O", 0.1642, 0.8327, 0.646], ["Ti", 0.3883, 0.0114, 0.7895], ["Ti", 0.9899, 0.3248, 0.9367], ["O", 0.5348, 0.223, 0.6981], ["Ti", 0.8508, 0.0932, 0.8695], ["O", 0.6781, 0.1347, 0.8796], ["O", 0.8571, 0.6835, 0.6454], ["O", 0.6283, 0.3035, 0.963], ["O", 0.7977, 0.942, 0.7724], ["O", 0.9465, 0.2383, 0.8412], ["O", 0.4261, 0.969, 0.7531], ["Sr", 0.9618, 0.638, 0.9277], ["O", 0.978, 0.3474, 0.7575], ["O", 0.1787, 0.3672, 0.647], ["O", 0.5037, 0.8678, 0.7059], ["O", 0.254, 0.6558, 0.7518], ["Ti", 0.176, 0.6944, 0.8309], ["O", 0.1179, 0.5327, 0.8075], ["O", 0.6595, 0.8369, 0.6469], ["Ti", 0.2758, 0.2607, 0.7721], ["O", 0.3332, 0.1835, 0.9649], ["O", 0.3382, 0.269, 0.9137], ["O", 0.8449, 0.1587, 0.9641]]}, "definitions": "The barrier for holes is the channel's valence edge less the insulator's, and that for electrons is the insulator's conduction edge less the channel's. By our own rule, the glass's valence edge passes over one filled level for every 20 anions, which in oxides usually puts it 0.2 to 0.7 eV under the highest, and with nitrogen can put it further. Its conduction edge passes over up to as many empty levels that are spread over fewer than ten atoms.", "run_times": ["r²SCAN and HSE06 on the channel's crystal (8 atoms): 8 s on 16 vCPUs (Intel Xeon).", "melt, quench and vibrations of the glass with PET-MAD, 6 runs (98 atoms): 1,017 to 2,001 s each on 4 vCPUs (AMD EPYC, Intel Xeon).", "r²SCAN relaxation of the glass in the DFT code, 6 runs (98 atoms): 176 to 836 s each on 16 vCPUs (Intel Xeon).", "levels of the glass in the DFT code, once with HSE06 and twice with dielectric-dependent PBE0, 6 runs (98 atoms): 339 to 502 s each on 16 vCPUs (Intel Xeon).", "melt and quench of the insulator on the channel with PET-MAD, 10 runs (278 atoms): 1,322 to 4,256 s each on 16 vCPUs (AMD EPYC).", "r²SCAN relaxation of the stack in the DFT code, 10 runs (374 atoms): 235 to 494 s each on 16 vCPUs (Intel Xeon)."]}